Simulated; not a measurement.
{"title": "On bare wurtzite ZnO(10-10), one Zn atom takes 2 OiPr", "sort": "removal by an acid", "process": "A model of a step in thermal atomic layer etching. Materials and reagents are varied systematically, so this pair needn't be a known or workable etch.", "surface": "bare wurtzite ZnO(10-10). The reacting atom is one of the top Zn atoms, chosen for its low coordination. It starts with 3 O as neighbours.", "notation": "Each energy is that of its equation's right side less the left, so it's negative where energy is released. What isn't in square brackets is a gas. OiPr is isopropoxide.", "series": [{"series": "On oxides, a metal atom takes 2 OiPr", "what_changes": "the surface", "here": "bare wurtzite ZnO(10-10)"}, {"series": "On bare wurtzite ZnO(10-10), one Zn atom takes 2 of an anionic ligand", "what_changes": "the ligand", "here": "OiPr"}, {"series": "On bare wurtzite ZnO(10-10), one Zn atom takes one OiPr after another", "what_changes": "their number", "here": 2}, {"series": "On oxides, a metal atom takes as many OiPr as its valence", "what_changes": "the surface", "here": "bare wurtzite ZnO(10-10)"}], "method": {"slab": "The slab was cut from the bulk crystal, with 4 bilayers, of which the lowest 2 are held. Its back is bare and relaxed. For this record DFT relaxed all but the 64 held atoms of the slab's 128 (Zn₆₄O₆₄), in a periodic cell of 12.23 by 12.23 Å at 116° (1.34 nm²) that is 30 Å high.", "dft": "Plane-wave PAW DFT in our DFT code, with a cutoff of 570 eV (around which the plane waves fade out), the Γ point alone, Gaussian smearing of 0.02 eV and a dipole correction. Each gas is one molecule in a box, at the same cutoff. Structures were converged on r²SCAN+rVV10's own forces, to 0.03 eV/Å unless a doubt says otherwise, by our optimiser, in which a learned potential only chooses the next point. Each energy is then a single point with a search for lower electronic states, magnetic ones included. The values in HSE06-D3(BJ), rev-vdW-DF2, RPBE and ωB97M-V are such single points on r²SCAN+rVV10's structures, and not those methods' own minima or saddles. RPBE has no dispersion term, so can put a state that dispersion binds, as it does a large adsorbed molecule, far too high.", "search": "Each changed surface was searched with the potential PET-MAD-S 1.6, learned from r²SCAN without spin, with D3(BJ) added, in 432 to 576 relaxations from random starts, short hot dynamics, ligands placed anew, hops of anions and hops of protons. Only forms in which every ligand is whole and bonded to the reacting atom, and no other metal atom has moved by over 1.6 Å, were counted. Those counts include a deeper search, from new starts and with more moves of anions, for the surface with 1 OiPr on its Zn atom and 1 H on its O atoms, the surface with 2 OiPr on its Zn atom and 2 H on its O atoms and the surface without its Zn atom and with 2 H in its place. The vacancy was also searched without the limit on moves, which gained 0.1 eV at most. Molecules' shapes and spins were searched with the learned potential OrbMol-v2. DFT relaxed the lowest one or few of each, and its own lowest is given. A lower form may exist.", "crystal": "The bulk crystal is ZnO in the space group P6_3mc, relaxed in r²SCAN+rVV10, with a 7×7×4 mesh of k-points."}, "known_errors": ["This sort missed our check against whether acetylacetone etches oxide powders continuously, a little or not at all, which tests only an order. Over 9 cases, the energy of an atom's whole removal from one flat face in r²SCAN+rVV10 put 7 of 20 like pairs (35%) in the measured order, where the mark was 75% and chance gives 50%. So these energies alone don't tell which oxides an acid etches. No other acid was tested. Split afterwards, 4 of 6 pairs of one valence were right, but only 3 of the other 14. The likely reason is that these energies lack the entropy of the gas that is used up, and so favour a metal that takes more ligands.", "A search with twice the effort and another seed led DFT to a form of one of the changed surfaces over 0.1 eV lower in 11 of 46 repeated cases (by up to 1.33 eV). Those repeats were made without any deeper search. On halides, slabs with 1.5 to 2.1 times the atoms changed 12 cases' energies by 0.076 eV on average (2.1% of their mean size), and by at most 0.22. VASP, on the same structures and where it found the same total moments, changed 26 cases' energies by 0.035 eV on average (1.3% of their mean size), and by at most 0.18. A finer k-mesh changed 24 cases' energies by 0.007 eV on average (0.2% of their mean size), and by at most 0.08.", "With two or more ligands on the atom, one search alone can miss a far lower form. ", "Molecules and crystals passed our check of the changes between like cases, against measured or tabulated enthalpies, which include the vibrations that these energies lack. r²SCAN+rVV10's mean errors, with their shares of the enthalpies' mean size, were 0.17 eV (5%) for 19 sublimations of halides, 0.10 eV (9%) for 13 gaseous dimers and adducts, 0.31 eV (33%) for 9 gas reactions that each exchange two to four F for Cl (half of it from InF₃ alone) and 0.33 eV (35%) for 4 reactions that form gaseous acetylacetonates. In the first two groups its values mostly lie above the enthalpies. On r²SCAN+rVV10's structures the four shares were 4, 8, 50 and 52% in HSE06-D3(BJ); 11, 10, 39 and 46% in rev-vdW-DF2; 43, 42, 41 and 53% in RPBE; 4, 5, 35 and 24% in ωB97M-V.", "Energies are electronic ones, extrapolated to no smearing, with no zero-point, thermal or entropy terms and no spin–orbit coupling. They hold for this slab and coverage, and the slab's size wasn't varied for this case.", "These are differences between minima. No barrier was calculated, nor any decomposition of the ligands, and each gas is the one written molecule, though some would condense or form larger ones."], "values": [{"quantity": "energy to take up the last ligand from its acid", "definition": "[the surface with 1 OiPr on its Zn atom and 1 H on its O atoms] + iPrOH → [the surface with 2 OiPr on its Zn atom and 2 H on its O atoms]", "eV": {"r²SCAN+rVV10": -1.69, "HSE06-D3(BJ)": -1.6, "rev-vdW-DF2": -1.41, "RPBE": -0.13, "ωB97M-V": -1.71}, "agreement": "The 4 methods with dispersion agree on the sign, and span 0.30 eV, or 18% of r²SCAN+rVV10's value. RPBE, without dispersion, has the same sign as r²SCAN+rVV10."}, {"quantity": "energy for the atom to leave with its ligands", "definition": "[the surface with 2 OiPr on its Zn atom and 2 H on its O atoms] → [the surface without its Zn atom and with 2 H in its place] + Zn(OiPr)₂", "eV": {"r²SCAN+rVV10": 3.98, "HSE06-D3(BJ)": 3.9, "rev-vdW-DF2": 3.28, "RPBE": 1.22, "ωB97M-V": 4.03}, "agreement": "The 4 methods with dispersion agree on the sign, and span 0.75 eV, or 19% of r²SCAN+rVV10's value. RPBE, without dispersion, has the same sign as r²SCAN+rVV10."}, {"quantity": "energy of the whole removal from this site", "definition": "[the starting surface] + 2 iPrOH → [the surface without its Zn atom and with 2 H in its place] + Zn(OiPr)₂", "eV": {"r²SCAN+rVV10": 0.8, "HSE06-D3(BJ)": 0.9, "rev-vdW-DF2": 0.57, "RPBE": 0.45, "ωB97M-V": 0.8}, "agreement": "The 4 methods with dispersion agree on the sign, and span 0.33 eV, or 41% of r²SCAN+rVV10's value. RPBE, without dispersion, has the same sign as r²SCAN+rVV10."}, {"quantity": "energy of the whole removal from the bulk crystal", "definition": "[one Zn atom's share of the bulk crystal] + 2 iPrOH → Zn(OiPr)₂ + H₂O", "eV": {"r²SCAN+rVV10": 2.04, "HSE06-D3(BJ)": 2.06, "rev-vdW-DF2": 1.67, "RPBE": 1.2, "ωB97M-V": 2.06}, "agreement": "The 4 methods with dispersion agree on the sign, and span 0.39 eV, or 19% of r²SCAN+rVV10's value. RPBE, without dispersion, has the same sign as r²SCAN+rVV10."}], "notes": ["In the search for the surface with 1 OiPr on its Zn atom and 1 H on its O atoms, the learned potential met a form 0.11 eV below its own lowest, in which a proton went back to a ligand or to a metal atom, and which DFT didn't calculate. That form was passed over, so the state may be metastable.", "With 2 OiPr, 1 of the surface's own O has changed site. That state's energy includes this, on which the methods can differ much."], "states": {"about": "All of these are r²SCAN+rVV10's, unless a key names another method. An atom's number is its place in the cell, and a bonded neighbour is any atom within about 1.3 times the sum of the covalent radii. A slab's gap and edges are those of the whole thin slab at its k-points, surface states and underside included, so they aren't the material's own. Where a molecule has no bound empty level, its LUMO is a state of its box. The dipole is the whole cell's, and is positive where its positive end is on top. Numbers differ from state to state. Positions are those of the reacting atom, its ligands and their bonded neighbours, or of the atoms around a vacancy, with the vacuum along +z.", "each": [{"state": "the starting surface", "formula": "Zn₆₄O₆₄", "bonded_neighbours_Å": {"Zn115": "O123 1.84, O107 1.91, O110 1.91"}, "bonds_that_tie_it_to_the_surface_Å": {"Zn115": [1.84, 1.91, 1.91]}, "bader_charges_e": {"Zn115": 1.25}, "gap_eV": {"r²SCAN+rVV10": 1.26, "HSE06-D3(BJ)": 2.55}, "band_edges_from_the_vacuum_eV": {"r²SCAN+rVV10": {"highest_filled": -5.91, "lowest_empty": -4.65}, "HSE06-D3(BJ)": {"highest_filled": -6.72, "lowest_empty": -4.17}}, "dipole_e_Å": -0.02, "positions_Å": "O107 -3.77 9.94 14.35; O110 -5.47 7.20 14.35; Zn115 -3.92 8.13 14.97; O123 -2.39 7.18 15.32"}, {"state": "the surface with 1 OiPr on its Zn atom and 1 H on its O atoms", "formula": "Zn₆₄C₃H₈O₆₅", "other_starts_relaxed_by_dft_lie_higher_by_eV": [0.0, 0.02, 0.06], "bonded_neighbours_Å": {"Zn115": "O123 1.91, O107 2.00, O110 2.04, O129 2.04", "H140": "O124 0.97"}, "bonds_that_tie_it_to_the_surface_Å": {"Zn115": [1.91, 2.0, 2.04]}, "ligands'_bonds_to_metal_atoms_Å": ["OiPr: O129–Zn115 2.04, O129–Zn116 1.95"], "rise_from_its_starting_place_Å": 0.42, "bader_charges_e": {"Zn115": 1.31, "O129": -1.19, "sum over the ligands": -0.64}, "gap_eV": {"r²SCAN+rVV10": 1.28, "HSE06-D3(BJ)": 2.57}, "dipole_e_Å": 0.24}, {"state": "the surface with 2 OiPr on its Zn atom and 2 H on its O atoms", "formula": "Zn₆₄C₆H₁₆O₆₆", "other_starts_relaxed_by_dft_lie_higher_by_eV": [0.11, 0.27, 0.3, 0.39, 0.39, 0.53], "bonded_neighbours_Å": {"Zn115": "O110 1.95, O107 1.95, O130 1.99, O142 2.13", "H129": "O126 1.03", "H141": "O123 0.96"}, "bonds_that_tie_it_to_the_surface_Å": {"Zn115": [1.95, 1.95]}, "ligands'_bonds_to_metal_atoms_Å": ["OiPr: O130–Zn115 1.99, O130–Zn118 1.97", "OiPr: O142–Zn99 2.05, O142–Zn102 2.04, O142–Zn115 2.13"], "rise_from_its_starting_place_Å": 0.39, "bader_charges_e": {"Zn115": 1.32, "O130": -1.21, "O142": -1.19, "sum over the ligands": -1.28}, "gap_eV": {"r²SCAN+rVV10": 1.31, "HSE06-D3(BJ)": 2.6}, "band_edges_from_the_vacuum_eV": {"r²SCAN+rVV10": {"highest_filled": -5.15, "lowest_empty": -3.85}, "HSE06-D3(BJ)": {"highest_filled": -6.04, "lowest_empty": -3.43}}, "dipole_e_Å": 0.55, "positions_Å": "Zn99 -1.03 8.28 14.46; Zn102 -2.73 5.52 14.37; O107 -3.81 9.85 14.48; O110 -5.47 7.17 14.13; Zn115 -4.34 8.18 15.36; Zn118 -5.77 5.65 15.35; O123 -2.38 3.54 16.83; O126 -4.13 4.48 15.29; H129 -3.58 4.15 16.10; O130 -5.26 7.01 16.67; C131 -5.72 7.11 18.01; C132 -6.49 8.41 18.22; C133 -6.59 5.90 18.30; H134 -4.85 7.09 18.69; H135 -7.36 8.42 17.56; H136 -6.80 8.51 19.26; H137 -5.87 9.27 17.95; H138 -6.03 4.97 18.13; H139 -6.95 5.89 19.33; H140 -7.47 5.92 17.64; H141 -2.56 2.97 17.58; O142 -2.45 7.21 15.48; C143 -2.23 7.02 16.92; C144 -0.87 6.41 17.20; C145 -2.38 8.35 17.63; H146 -3.00 6.32 17.25; H147 -0.06 7.05 16.84; H148 -0.73 6.30 18.28; H149 -0.81 5.39 16.80; H150 -3.37 8.78 17.47; H151 -2.27 8.21 18.71; H152 -1.62 9.06 17.28"}, {"state": "iPrOH", "formula": "C₃H₈O", "bonded_neighbours_Å": {"H1": "O2 0.96"}, "bader_charges_e": {"H1": 0.55, "O2": -1.11}}, {"state": "the surface without its Zn atom and with 2 H in its place", "formula": "Zn₆₃H₂O₆₄", "other_starts_relaxed_by_dft_lie_higher_by_eV": [0.09, 0.2], "bonded_neighbours_Å": {"H128": "O122 0.96", "H129": "O110 0.98", "O107": "Zn115 1.88, Zn104 1.93, Zn83 1.93", "O110": "H129 0.98, Zn117 1.96, Zn103 2.04, Zn86 2.06", "O122": "H128 0.96, Zn102 1.93, Zn99 1.94"}, "gap_eV": {"r²SCAN+rVV10": 1.29, "HSE06-D3(BJ)": 2.58}, "dipole_e_Å": 0.09, "positions_Å": "O107 -3.80 9.80 14.37; O110 -5.43 7.28 14.33; O122 -2.07 6.98 15.39; H128 -2.56 7.30 16.15; H129 -4.73 7.89 14.66"}, {"state": "Zn(OiPr)₂", "formula": "ZnC₆H₁₄O₂", "bonded_neighbours_Å": {"Zn1": "O2 1.76, O13 1.76"}, "bader_charges_e": {"Zn1": 1.18, "O2": -1.14, "O13": -1.14}, "homo_lumo_gap_eV": {"r²SCAN+rVV10": 4.92, "HSE06-D3(BJ)": 5.97}, "positions_Å": "Zn1 7.25 9.46 9.20; O2 8.05 7.93 9.52; C3 8.98 7.41 8.58; C4 8.33 7.20 7.22; C5 10.21 8.30 8.48; H6 9.28 6.44 8.98; H7 9.02 6.72 6.52; H8 8.03 8.16 6.79; H9 7.44 6.58 7.32; H10 9.93 9.28 8.06; H11 10.97 7.87 7.83; H12 10.64 8.47 9.47; O13 6.26 10.91 9.05; C14 6.84 12.11 8.56; C15 7.34 11.94 7.13; C16 7.95 12.60 9.48; H17 6.03 12.85 8.57; H18 8.17 11.22 7.11; H19 6.54 11.56 6.50; H20 7.70 12.88 6.72; H21 8.78 11.88 9.49; H22 8.35 13.56 9.16; H23 7.58 12.69 10.51"}, {"state": "H₂O", "formula": "H₂O", "bonded_neighbours_Å": {"H1": "O2 0.96"}, "bader_charges_e": {"H1": 0.57, "O2": -1.14}}]}, "run_times": ["r²SCAN+rVV10 relaxation in our DFT code, with the learned potential PET-MAD choosing the steps, 18 runs (128 to 152 atoms): 30 to 285 s each on 16 vCPUs (AMD EPYC, Intel Xeon).", "r²SCAN+rVV10 single point in our DFT code, with a search for lower electronic states, 18 runs (128 to 152 atoms): 63 to 1,102 s each on 16 vCPUs (AMD EPYC, AMD EPYC 9755, Intel Xeon, Intel Xeon 6975P-C).", "search for low forms with the learned potential PET-MAD and D3(BJ), 6 runs (129 to 152 atoms): 1,458 to 4,985 s each on 16 vCPUs (AMD EPYC, Intel Xeon).", "search for low forms with the learned potential PET-MAD and D3(BJ), 3 runs (128 to 129 atoms): 1,437 to 2,413 s each on 32 vCPUs (AMD EPYC).", "rev-vdW-DF2 single point in our DFT code, with a search for lower electronic states, 5 runs (128 to 152 atoms): 40 to 135 s each on 16 vCPUs (AMD EPYC, Intel Xeon).", "RPBE single point in our DFT code, with a search for lower electronic states, 5 runs (128 to 152 atoms): 31 to 90 s each on 16 vCPUs (AMD EPYC, Intel Xeon).", "HSE06-D3(BJ) single point in our DFT code, with a search for lower electronic states, 2 runs (128 to 129 atoms): 13 to 17 s each on one H200.", "ωB97M-V single point in our DFT code, with a search for lower electronic states, 3 runs (128 to 152 atoms): 30 to 36 s each on one H100.", "HSE06-D3(BJ) single point in our DFT code, with a search for lower electronic states, 3 runs (129 to 152 atoms): 17 to 26 s each on one H100.", "search for a molecule's low forms with the learned potential OrbMol-v2, 3 runs (3 to 23 atoms): 8 to 94 s each on 8 vCPUs (AMD EPYC, Intel Xeon).", "r²SCAN+rVV10 relaxation of a molecule in our DFT code, with the learned potential OrbMol-v2 choosing the steps, 3 runs (3 to 23 atoms): 14 to 70 s each on 16 vCPUs (AMD EPYC).", "r²SCAN+rVV10 single point of a molecule in our DFT code, with a search for lower electronic states, 2 runs (3 to 12 atoms): 32 to 40 s each on 8 vCPUs (AMD EPYC).", "rev-vdW-DF2 single point of a molecule in our DFT code, with a search for lower electronic states, 2 runs (3 to 12 atoms): 18 to 24 s each on 8 vCPUs (AMD EPYC).", "RPBE single point of a molecule in our DFT code, with a search for lower electronic states, 2 runs (3 to 12 atoms): 11 to 14 s each on 8 vCPUs (AMD EPYC).", "HSE06-D3(BJ) single point of a molecule in our DFT code, with a search for lower electronic states, 2 runs (3 to 12 atoms): 20 to 32 s each on 8 vCPUs (AMD EPYC).", "a run of our DFT code that needed more memory (12 atoms): 41 s on 8 vCPUs (AMD EPYC).", "ωB97M-V single point of a molecule in our DFT code, with a search for lower electronic states (12 atoms): 16 s on one H200.", "ωB97M-V single point in our DFT code, with a search for lower electronic states, 2 runs (129 atoms): 30 to 35 s each on one H200.", "r²SCAN+rVV10 single point of a molecule in our DFT code, with a search for lower electronic states (23 atoms): 40 s on 16 vCPUs (AMD EPYC).", "rev-vdW-DF2 single point of a molecule in our DFT code, with a search for lower electronic states (23 atoms): 82 s on 16 vCPUs (Intel Xeon).", "RPBE single point of a molecule in our DFT code, with a search for lower electronic states (23 atoms): 33 s on 16 vCPUs (Intel Xeon).", "HSE06-D3(BJ) single point of a molecule in our DFT code, with a search for lower electronic states (23 atoms): 49 s on 16 vCPUs (AMD EPYC).", "ωB97M-V single point of a molecule in our DFT code, with a search for lower electronic states (23 atoms): 152 s on 16 vCPUs (Intel Xeon).", "ωB97M-V single point of a molecule in our DFT code, with a search for lower electronic states (3 atoms): 66 s on 8 vCPUs (AMD EPYC).", "r²SCAN+rVV10 single point of the bulk crystal in our DFT code, with a search for lower electronic states (4 atoms): 4 s on 16 vCPUs (AMD EPYC).", "rev-vdW-DF2 single point of the bulk crystal in our DFT code, with a search for lower electronic states (4 atoms): 4 s on 16 vCPUs (AMD EPYC).", "RPBE single point of the bulk crystal in our DFT code, with a search for lower electronic states (4 atoms): 4 s on 16 vCPUs (AMD EPYC).", "HSE06-D3(BJ) single point of the bulk crystal in our DFT code, with a search for lower electronic states (4 atoms): 14 s on one H200.", "ωB97M-V single point of the bulk crystal in our DFT code, with a search for lower electronic states (4 atoms): 14 s on one H100."]}